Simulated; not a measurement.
{"formula": "Mg2Al2Se5", "space_group": "P-3m1", "property": "spin–orbit splittings at the band edges", "method": {"name": "r²SCAN with spin–orbit coupling", "program": "dft", "known_error": "In our tests on 11 semiconductors with no atom heavier than tellurium, r²SCAN's split-off energies were typically 5% under the measured ones (in Carrier and Wei, arXiv:cond-mat/0403409), while its gaps are usually too narrow, and its spin splittings have had only one test against measurement (Sakano et al., arXiv:1205.3005)."}, "notes": ["The bands, and so the gap, were made self-consistent with spin–orbit coupling, with no atom moved.", "The crystal has an inversion, which with time reversal keeps every level twofold, so no band's spins are split.", "The remaining notes are on the crystal's structure and ground state.", "The gap in r²SCAN+rVV10 is typically 20 to 30% too narrow, by our tests."], "structure": {"cell": {"a": 3.873, "c": 16.034}, "sites": [["Mg", "2d", "1/3", "2/3", 0.099], ["Al", "2d", "1/3", "2/3", 0.67], ["Se", "1a", 0, 0, 0], ["Se", "2d", "1/3", "2/3", 0.3956], ["Se", "2d", "1/3", "2/3", 0.8126]], "relaxed_in": "r²SCAN+rVV10", "starting_structure": "a calculated one from the Materials Project"}, "values": {"r²SCAN_gap_without_the_coupling_eV": 1.85, "r²SCAN_gap_with_the_coupling_eV": 1.72, "valence_top_at": "Γ", "conduction_bottom_at": "Γ", "valence_spin_splitting_meV": 0, "valence_spin_splitting_coefficient_α_eV_Å": 0, "conduction_spin_splitting_meV": 0, "conduction_spin_splitting_coefficient_α_eV_Å": 0}, "ground_state": {"method": "r²SCAN+rVV10", "program": "dft", "energy_above_hull_meV_per_atom": 17, "magnetic_order": "none"}, "notes_on_the_results": {"notes": ["Without the coupling, neither edge is a threefold level that lies clear of the other bands, so no split-off energy is given."]}, "run_times": {"this_property": ["r²SCAN single point, 2 runs (9 atoms): 3 s (72 k-points) and 6 s (225 k-points) on 4 vCPUs (AMD EPYC).", "r²SCAN single point with band energies, 2 runs (9 atoms, 72 k-points): 3 s (bands at 3 k-points) and 7 s (bands at 55 k-points) on 4 vCPUs (AMD EPYC).", "r²SCAN+SOC single point with band energies (9 atoms, 72 k-points, with a search for the band edges): 1.8 min on 16 vCPUs (Intel Xeon).", "Together these used 30 vCPU-minutes."]}}